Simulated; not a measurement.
{"material": "amorphous Co₇₄B₂₆", "nominal_atomic_percent": {"B": 26.0, "Co": 74.0}, "how_its_cells_were_made": "The learned potential PET-OMat-S 1.0 cooled 4 melts of about 100 atoms (starting temperature 2400 to 2700 K) at 66 to 74 K/ps, with its pressure corrected to DFT's, to 45% of their starting temperature, and then to 300 K in a few ps. VASP, in r²SCAN at one k-point, with collinear spin from a ferromagnetic start, then relaxed each glass's atoms and volume at 0 K. So fast a quench leaves more disorder than a real glass has, and the composition may really crystallise or unmix.", "cell": "Number 4 of 4. One cell's values scatter about the glass's.", "atoms_in_the_cell": {"B": 26, "Co": 74}, "structure": {"method": "A learned potential's quench, relaxed in r²SCAN by VASP.", "cubic_cell_side_angstrom": 9.803, "positions_angstrom": {"B": [[2.36, 8.4, 6.56], [2.85, 7.91, 3.19], [0.29, 4.0, 4.61], [7.59, 4.1, 9.04], [5.03, 2.89, 7.91], [2.67, 9.55, 0.67], [2.84, 2.97, 3.11], [2.27, 1.23, 3.45], [8.5, 7.77, 5.46], [2.76, 6.58, 9.16], [7.8, 5.35, 2.96], [3.43, 2.38, 7.02], [3.08, 4.98, 5.51], [8.58, 7.43, 9.53], [6.02, 9.56, 1.29], [1.51, 6.04, 0.69], [8.94, 2.64, 1.93], [5.15, 1.23, 1.83], [5.84, 6.2, 0.3], [7.21, 2.94, 5.26], [3.89, 1.13, 5.74], [4.87, 9.63, 4.91], [1.16, 8.15, 3.96], [0.95, 8.95, 7.73], [6.26, 7.74, 7.44], [4.99, 8.71, 8.31]], "Co": [[3.69, 4.45, 7.4], [4.29, 4.12, 3.98], [9.45, 0.69, 1.83], [5.05, 2.96, 5.85], [4.26, 1.57, 3.76], [1.95, 0.61, 6.67], [8.14, 0.07, 9.6], [5.97, 1.94, 9.55], [9.53, 6.13, 7.2], [9.76, 7.64, 1.37], [4.75, 7.77, 4.12], [2.82, 1.61, 1.54], [1.57, 9.35, 2.42], [2.43, 2.58, 5.16], [8.24, 1.3, 3.86], [6.63, 8.57, 5.58], [1.57, 2.8, 7.6], [6.28, 9.66, 3.39], [7.62, 6.44, 1.28], [9.42, 6.07, 4.45], [0.66, 0.58, 4.5], [7.09, 7.11, 3.72], [1.72, 4.79, 8.88], [7.28, 6.1, 8.57], [8.54, 8.27, 7.67], [2.87, 7.65, 1.08], [2.47, 6.88, 4.91], [1.94, 4.68, 3.91], [5.38, 7.54, 1.79], [5.61, 4.3, 9.36], [3.89, 5.48, 0.62], [0.71, 9.4, 9.78], [3.44, 3.05, 9.36], [8.47, 4.34, 6.01], [9.35, 3.71, 8.01], [9.72, 2.33, 5.8], [4.75, 6.61, 8.36], [9.72, 4.84, 2.14], [7.49, 3.92, 1.34], [1.22, 4.66, 6.25], [3.73, 6.05, 2.94], [8.43, 3.63, 3.69], [0.8, 2.63, 3.06], [4.53, 0.0, 0.11], [0.55, 8.29, 5.85], [1.43, 6.55, 2.68], [2.19, 4.19, 1.53], [9.01, 8.7, 3.75], [6.32, 1.11, 5.48], [4.63, 3.2, 1.63], [2.53, 6.48, 7.18], [6.5, 4.83, 4.59], [2.29, 1.08, 8.97], [2.87, 9.39, 4.67], [5.78, 5.18, 2.27], [0.81, 7.23, 8.92], [6.72, 0.09, 7.68], [4.34, 8.34, 6.47], [0.87, 2.6, 0.36], [4.8, 6.02, 5.79], [7.3, 6.41, 6.19], [4.01, 9.4, 2.42], [2.92, 8.57, 8.52], [8.52, 0.22, 5.96], [8.44, 2.32, 9.66], [7.19, 1.42, 1.68], [6.23, 2.71, 3.4], [7.75, 8.72, 1.82], [9.63, 1.01, 7.94], [7.29, 2.42, 7.4], [4.51, 0.9, 7.68], [9.28, 5.3, 9.72], [6.51, 8.16, 9.5], [6.25, 4.55, 7.11]]}}, "density": {"method": "The volume that VASP's r²SCAN gave after the learned potential's quench.", "known_error": "Against 31 measured amorphous metals it was 3% high on average, and its root-mean-square error in a change was 9%.", "g_per_cm3": 8.18}}